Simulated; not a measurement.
{"formula": "NbO(PO4)", "space_group": "Pna2_1", "property": "elastic stiffness", "method": {"name": "r²SCAN, from the stresses under small strains with the atoms relaxed, at 0 K", "program": "dft", "known_error": "In our tests of r²SCAN on semiconductors and insulators without moments, the bulk modulus was typically 6% from the measured one (167 crystals), and the shear modulus 4%, mostly too high (57)."}, "notes": ["The remaining notes are on the crystal's structure and ground state.", "The gap in r²SCAN is typically 20 to 30% too narrow, by our tests."], "caution": "Some of these results are doubtful; see the notes after them.", "structure": {"cell": {"a": 11.329, "b": 6.703, "c": 5.35}, "sites": [["Nb", "4a", 0.0624, 0.1676, 0], ["P", "4a", 0.154, 0.4716, 0.4895], ["O", "4a", 0.005, 0.017, 0.2723], ["O", "4a", 0.082, 0.6652, 0.5008], ["O", "4a", 0.1221, 0.3363, 0.7078], ["O", "4a", 0.1329, 0.3696, 0.2394], ["O", "4a", 0.2147, 0.0272, 0.0063]], "relaxed_in": "r²SCAN", "starting_structure": "a calculated one from the Materials Project"}, "values": {"bulk_modulus_GPa": null, "shear_modulus_GPa": null, "young_modulus_GPa": null, "poisson_ratio": null, "elastically_stable": null, "elastic_constants_GPa": null, "density_g_per_cm3": 3.33}, "ground_state": {"method": "r²SCAN", "program": "dft", "energy_above_hull_meV_per_atom": 0, "magnetic_order": "none"}, "notes_on_the_results": {"notes": ["A strain of about 1% moves atoms by up to 0.30 Å, too far for the stresses to be taken as linear in it, so there are no reliable elastic constants. The crystal is very soft along that motion, or unstable. Atoms of the site O4, counting that element's sites in the structure's order, move furthest, one of them roughly along [01−1], under the strain ε₃ = +1%, ε₆ = −1.5% (x along a and y in the plane of a and b).", "A linear fit to the stresses all the same gives, in GPa, C₁₁ = 201, C₁₂ = 43.0, C₁₃ = 29.5, C₂₂ = 112, C₂₃ = 20.1, C₃₃ = 145, C₄₄ = 80.5, C₅₅ = 45.8, C₆₆ = 47.9 (atoms relaxed under strains of about 1%, x along a and y in the plane of a and b). Hill's mean of those gives a bulk modulus of 69.1 GPa and a shear modulus of 57.3 GPa. These numbers may be far off, and don't count as results."]}, "run_times": {"this_property": ["r²SCAN relaxation in a fixed cell for the elastic constants, 6 runs (28 atoms, 48 k-points): from 39 s (8 steps) to 91 s (7 steps) on 16 vCPUs (AMD EPYC), summing to 5.6 min."]}}